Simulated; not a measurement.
{"formula": "Fe2OsCl8", "space_group": "P1", "property": "magnetic ordering temperature, exchange couplings and magnons", "method": {"name": "r²SCAN+U+rVV10 (U = 2.5 eV on Fe) fit to collinear orders' energies, with a classical Monte Carlo", "program": "The DFT code and UppASD 6.0.2", "known_error": "On oxides and fluorides with a U it was mostly too low, and came within a quarter of the measured ordering temperature for 7 of 9 in our first test but only 1 of 11 in a second, where it gave 0.1 to 2 times the measured one, and it was far too high for a ferromagnetic iodide."}, "notes": ["These values belong to the calculated collinear order, which may well not be the real one, and another order would have others.", "The couplings are from the energies of collinear orders, with the relaxed crystal held. 59 runs were made, in cells of up to 44 atoms. The k-meshes have 20 to 40 points.", "The model leaves out anisotropy, which can hold a collinear order against a small gain.", "The Curie–Weiss temperature is much rougher than an ordering temperature, and can have the wrong sign where couplings compete.", "A coupling's neighbours are the number of such pairs that an atom of its first site has, on average.", "With a U the couplings and magnons may still be too strong. Classical spins order too low, which can hide that in the temperature.", "An element's sites are numbered as they come in the structure.", "The values leave out spin–orbit coupling.", "The remaining notes are on the crystal's structure and ground state.", "The crystal's structure is within 0.1 Å of space group P-1.", "The magnetic orders were compared without spin–orbit coupling, which is strong on Os, and can change which is lowest.", "r²SCAN+U+rVV10 can choose the wrong magnetic order, or give one to a crystal that really has none."], "caution": "Some of these results are doubtful; see the notes after them.", "values": {"curie_temperature_K": null, "mean_field_temperature_K": null, "curie_weiss_temperature_K": -67, "model_keeps_the_order": false, "magnon_bandwidth_meV": null, "mean_spins_with_what_they_induce_μB": {"Fe1": 4.0, "Fe2": 4.0, "Os": 2.0}, "chief_couplings": [{"pair": "Fe1–Fe2", "distance_Å": 3.22, "neighbours": 1, "spins": "opposed", "J_meV": -7.51}, {"pair": "Fe1–Fe2", "distance_Å": 6.73, "neighbours": 1, "spins": "opposed", "J_meV": -0.25}, {"pair": "Fe1–Fe2", "distance_Å": 7.24, "neighbours": 1, "spins": "opposed", "J_meV": -1.05}, {"pair": "Fe2–Os", "distance_Å": 3.61, "neighbours": 1, "spins": "opposed", "J_meV": -1.52}, {"pair": "Fe2–Os", "distance_Å": 3.68, "neighbours": 1, "spins": "opposed", "J_meV": -7.6}, {"pair": "Fe2–Os", "distance_Å": 5.91, "neighbours": 1, "spins": "opposed", "J_meV": -0.24}, {"pair": "Fe2–Os", "distance_Å": 6.14, "neighbours": 1, "spins": "opposed", "J_meV": -0.26}, {"pair": "Fe2–Os", "distance_Å": 6.67, "neighbours": 1, "spins": "opposed", "J_meV": -1.18}, {"pair": "Fe2–Os", "distance_Å": 6.76, "neighbours": 1, "spins": "opposed", "J_meV": -1.09}, {"pair": "Fe2–Os", "distance_Å": 6.82, "neighbours": 1, "spins": "opposed", "J_meV": -0.22}, {"pair": "Fe1–Os", "distance_Å": 3.63, "neighbours": 1, "spins": "parallel", "J_meV": -1.43}, {"pair": "Fe1–Os", "distance_Å": 3.67, "neighbours": 1, "spins": "parallel", "J_meV": -5.41}, {"pair": "Fe1–Os", "distance_Å": 5.91, "neighbours": 1, "spins": "parallel", "J_meV": -0.26}, {"pair": "Fe1–Os", "distance_Å": 6.12, "neighbours": 1, "spins": "parallel", "J_meV": -0.21}, {"pair": "Fe1–Os", "distance_Å": 6.7, "neighbours": 1, "spins": "parallel", "J_meV": -1.13}, {"pair": "Fe1–Os", "distance_Å": 6.73, "neighbours": 1, "spins": "parallel", "J_meV": -1.13}, {"pair": "Fe1–Os", "distance_Å": 6.84, "neighbours": 1, "spins": "parallel", "J_meV": -0.22}, {"pair": "Os–Os", "distance_Å": 6.16, "neighbours": 2, "spins": "parallel", "J_meV": 3.4}, {"pair": "Os–Os", "distance_Å": 6.84, "neighbours": 2, "spins": "parallel", "J_meV": -1.11}, {"pair": "Os–Os", "distance_Å": 7.14, "neighbours": 2, "spins": "parallel", "J_meV": -1.05}, {"pair": "Fe2–Fe2", "distance_Å": 7.14, "neighbours": 2, "spins": "parallel", "J_meV": -0.11}]}, "structure": {"cell": {"a": 6.155, "b": 6.726, "c": 6.836, "alpha": 116.51, "beta": 91.08, "gamma": 90.46}, "sites": [["Fe", "1a", 0, 0, 0], ["Fe", "1a", 0.0266, 0.5494, 0.5495], ["Os", "1a", 0.512, 0.2765, 0.2741], ["Cl", "1a", 0.1513, 0.6387, 0.903], ["Cl", "1a", 0.1939, 0.159, 0.3855], ["Cl", "1a", 0.3489, 0.6247, 0.3908], ["Cl", "1a", 0.3546, 0.1604, 0.9316], ["Cl", "1a", 0.6688, 0.3923, 0.6162], ["Cl", "1a", 0.6754, 0.9283, 0.1583], ["Cl", "1a", 0.8281, 0.3947, 0.1632], ["Cl", "1a", 0.8728, 0.9093, 0.6467]], "relaxed_in": "r²SCAN+U+rVV10 (U = 2.5 eV on Fe)", "starting_structure": "a calculated one from the Alexandria database"}, "ground_state": {"method": "r²SCAN+U+rVV10", "program": "dft", "energy_above_hull_meV_per_atom": 26, "magnetic_order": "ferrimagnetic", "kind_of_order_is_decided_in_this_method": false}, "notes_on_the_results": {"notes": ["They are fitted to E = −Σ J e·e over pairs of unit vectors, so a positive J favours parallel spins. There are 34 couplings, out to 7.2 Å, which take in those of longer bonds. Of the couplings, 13 are too small to tell from none, and taken as none. The fit has no separate term for one bond within that reach, at 7.16 Å, so its coupling is either missing or taken in by others. The fit misses the energies by 0.10 meV per spin, where those energies span 19 meV per spin. One of the orders lies 5.0 meV per spin below the calculated order.", "All of one atom's couplings add up to: Fe1 −0.98, Fe2 +20.7, Os +4.80 meV. In such a sum each counts as positive where it favours this order. In the model, parallel spins lie 14 meV per spin above this order, with the structure held.", "Cooled in UppASD, the model ends in another collinear order, 4.9 meV per spin below this order. That gain is 54.3% of the cooled state's energy. In that state the Fe1–Os pairs at 3.63 Å that are parallel in this order have a mean cosine of −1.00, and the Fe1–Os pairs at 3.67 Å that are parallel in this order have a mean cosine of −1.00.", "In a classical Monte Carlo (UppASD) the cooled state orders at 38 K, against 75 K in mean field. Since that state isn't the collinear order that was calculated, neither of its temperatures is given as a value. In one direction the order has next to no stiffness, so the Monte Carlo's figure depends much on the shape of the sample that was simulated, and isn't given as a value. In a ferrimagnet the Curie–Weiss temperature describes only the susceptibility far above the transition, and says little about the transition itself.", "With the same couplings, quantum spins that all had one S would have mean-field and Curie–Weiss temperatures (S + 1)/S times as large as these classical ones. But the model's moments differ in size, and if the real spins do too, no such factor holds.", "The remaining notes are on the crystal's structure and ground state.", "The crystal's relaxation began in space group C2/m with 11 atoms in the primitive cell, and didn't keep that symmetry.", "The magnetic order is undecided, since the order that was lowest in rougher runs has no final run on this structure.", "The pattern of the opposed spins is in doubt, since the order that was lowest in rougher runs seems to lack a change of structure by which the ground state gained.", "The crystal has moments on Os, which has no U, and in our tests on such compounds the gap in r²SCAN+U+rVV10 was typically a third of HSE06's."]}, "run_times": {"this_property": ["r²SCAN+U+rVV10 single point, 59 runs (spin-polarised): from 38 s (22 atoms, 40 k-points) to 8.5 min (44 atoms, 24 k-points) on 16 vCPUs (Intel Xeon), summing to 2.3 h.", "UppASD, classical Heisenberg Monte Carlo temperature scan with the model's ground state (6 spins and 42 couplings per cell, supercells of some thousands of spins): 24 s on 16 vCPUs (AMD EPYC).", "Together these used 37 vCPU-hours."]}}